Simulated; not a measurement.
{"formula": "Tl2SrZrSe4", "space_group": "P2/m", "property": "refractive index and optical absorption", "method": {"name": "r²SCAN+rVV10 by independent particles, moved to HSE06's gap, without excitons, local fields, phonons or spin–orbit coupling", "program": "dft", "known_error": "In our tests on 54 crystals with direct gaps over 1.2 eV, it missed the refractive index measured below the gap by 3% on average, while Abbe numbers were about a quarter too high, and absorption near the edge was often only half the measured."}, "notes": ["Coordinates of k are in the reciprocal axes of the conventional cell."], "caution": "Some of these results are doubtful; see the notes after them.", "structure": {"cell": {"a": 7.346, "b": 4.104, "c": 7.926, "beta": 106.73}, "sites": [["Tl", "1a", 0, 0, 0], ["Tl", "1e", 0.5, 0.5, 0], ["Sr", "1f", 0, 0.5, 0.5], ["Zr", "1g", 0.5, 0, 0.5], ["Se", "2m", 0.2725, 0, 0.711], ["Se", "2n", 0.2928, 0.5, 0.2974]], "relaxed_in": "r²SCAN+rVV10", "starting_structure": "a calculated one from the Alexandria database"}, "values": {"refractive_index_at_long_wavelengths": 2.98, "electronic_permittivity": 8.87, "refractive_index_at_589_nm": 3.67, "refractive_index_at_589_nm_by_polarisation": {"nearly perpendicular to the bc plane": 3.22, "along b": 3.39, "at 9° from c": 4.31}, "birefringence_at_long_wavelengths": 0.397, "birefringence_at_589_nm": 1.093, "abbe_number": null, "onset_of_direct_absorption_at_1_per_μm_eV": 1.63, "onset_above_band_gap_eV": 1.08, "onset_of_direct_absorption_at_10_per_μm_eV": 2.12, "direct_absorption_at_589_nm_per_μm": 9.3, "efficiency_of_an_ideal_solar_cell_0.5_μm_thick_by_direct_absorption_percent": 7.0}, "ground_state": {"method": "r²SCAN+rVV10", "program": "dft", "energy_above_hull_meV_per_atom": 55, "magnetic_order": "none"}, "notes_on_the_results": {"notes": ["Every transition is moved up by 0.32 eV, which makes the least direct gap 0.55 eV, as in HSE06. That is also its band gap.", "The transition across r²SCAN+rVV10's least direct gap, at the zone-boundary point k = (0, 0, 0.5), is weak: its Kane energy 2|p|²/m is 0.02 eV, as a mean over polarisations. The first transition at that point whose mean Kane energy is 1 eV or more lies 1.89 eV higher.", "Direct absorption that is under 1 per μm, but can still matter in a thick piece, begins at the least direct gap of 0.55 eV.", "Some polarisation reaches 1 per μm at 1.55 eV, and at 1.94 eV all of them do, a spread of 0.40 eV. The first polarisation lies along b and the last nearly perpendicular to the bc plane, 90° apart.", "Up to 8 eV, the mean ε₂, smoothed by 0.1 eV, has peaks of 9.0 at 3.1 eV and 11 at 4.9 eV.", "Light of 589 nm lies above the direct gap, so the index there is the real part of a complex one, which we haven't tested and which can change fast with the wavelength. The mean index rises by 0.1620 from 656 to 486 nm, for an Abbe number of 16.5, which doesn't count, since the crystal absorbs at or near those wavelengths.", "Sunlight (AM1.5G) offers 64.9 mA/cm² above the band gap of 0.55 eV, of which a film 500 nm thick on a mirror, with no reflection at its front, absorbs 28.9. With only the radiative loss of a perfect absorber with that gap, a film's efficiency would be 7.0%. That is as uncertain as the absorption near the edge.", "The shift exceeds the gap that it corrects, so the strength of the absorption near the edge is uncertain. If p, d or f levels of Tl form a band edge, spin–orbit coupling mixes them, which can brighten a weak or forbidden transition, though not one that parity forbids, and can shrink the spread between polarisations.", "The onsets share the error of HSE06's gap. In our tests on 27 semiconductors to which it gave under 1 eV, HSE06 missed the measured gap by 0.2 eV on average.", "The remaining notes are on the crystal's structure and ground state.", "In r²SCAN+rVV10, a gap as narrow as this crystal's is often half the real one, or less."]}, "run_times": {"this_property": ["HSE06 single point with band energies, 2 runs (8 atoms, 72 k-points): 21 s (bands at 5 k-points) and 38 s (bands at 3 k-points) on 16 vCPUs (Intel Xeon).", "r²SCAN+rVV10 single point with independent-particle optics (8 atoms, 140 k-points, 70-point k-mesh for the optics, 107 bands, k·p interpolation between the k-points): 96 s on 4 vCPUs (Intel Xeon).", "r²SCAN+rVV10 single point with independent-particle optics (8 atoms, 140 k-points, 1 k-point for the optics, 21 empty bands): 55 s on 4 vCPUs (Intel Xeon).", "Together these used 26 vCPU-minutes."]}}